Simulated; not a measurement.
{"formula": "Mn3RhAs4", "space_group": "P2/m", "property": "orbital make-up of the electronic states", "method": {"name": "r²SCAN, with Löwdin's projections of the states", "program": "our DFT code", "known_error": "In our tests on 61 crystals, our DFT code and VASP agreed within 0.05 eV on a centre and 1 point on a share nine times in ten, but another choice of orbitals often changes a share by 10 to 60% of itself, and typically moves a centre by 0.1 eV, or by 0.3 for an early metal's d and 0.7 for a metal's p."}, "notes": ["Our DFT code projects the states on free atoms' orbitals, made orthogonal by Löwdin's method, and our own script averages over energy, so counts and shares are approximate.", "A shell's centre is the mean energy of the middle 80% of its filled states, over all its element's atoms, and its marks are the means around their 10% and 90% points. Its count includes its share of the bonds, so a formally empty shell has one too.", "Energies are from the Fermi level, and states are counted down to −12 eV, or −17 for As 4s and As 4p. A shell may have gaps between its marks, so its centre is a mean and needn't be a level. Weight in a distant band can pull a mark far out, and the centre too.", "Densities of states are of both spins, and are converged to about 5%, except beside narrow peaks and in dips. Those at the Fermi level are averaged over about 0.1 eV, so beside a steep edge they take in its tail.", "The rest of the states lies in shells that aren't named, such as most elements' outer s, or in no orbital, as between the atoms. Most metals' empty p shells aren't projected on, so their neighbours' counts and shares take in part of that weight.", "The remaining notes are on the crystal's structure and ground state.", "r²SCAN can give a metal moments that are too large, or that the real one lacks, and can choose the wrong order.", "r²SCAN's large moments on Mn made several metals' volumes over 5% too large in our tests."], "caution": "The crystal's structure or ground state is in some doubt; see the notes after the results.", "structure": {"cell": {"a": 5.609, "b": 3.793, "c": 6.5, "beta": 90.16}, "sites": [["Mn", "1a", 0, 0, 0], ["Mn", "1d", 0.5, 0, 0], ["Mn", "1f", 0, 0.5, 0.5], ["Rh", "1h", 0.5, 0.5, 0.5], ["As", "2m", 0.2648, 0, 0.3374], ["As", "2n", 0.257, 0.5, 0.8333]], "relaxed_in": "r²SCAN", "starting_structure": "a calculated one from the Open Quantum Materials Database"}, "values": {"filled_shells": {"Mn 3d": {"electrons_per_atom": 5.5, "centre_eV": -3.57, "lower_mark_eV": -5.1, "upper_mark_eV": -1.7}, "Rh 4d": {"electrons_per_atom": 8.3, "centre_eV": -3.17, "lower_mark_eV": -5.4, "upper_mark_eV": -1.2}, "As 4s": {"electrons_per_atom": 1.7, "centre_eV": -11.6, "lower_mark_eV": -12.7, "upper_mark_eV": -7.1}, "As 4p": {"electrons_per_atom": 3.8, "centre_eV": -3.79, "lower_mark_eV": -6.0, "upper_mark_eV": -1.1}}, "states_at_the_fermi_level_per_eV_per_atom": 0.34, "mean_states_per_eV_per_atom_in_ranges_from_the_fermi_level": {"−1.5 to 0 eV": 0.4, "−0.3 to 0 eV": 0.28, "0 to 0.3 eV": 0.54, "0 to 1.5 eV": 0.69}, "shares_at_the_fermi_level_percent": {"As 4p": 46, "Mn 3d": 31, "Rh 4d": 13, "As 4s": 5, "the rest": 6}, "states_at_the_fermi_level_per_eV_per_atom_of_its_element": {"Mn 3d": 0.28, "Rh 4d": 0.34, "As 4s": 0.032, "As 4p": 0.31}}, "ground_state": {"method": "r²SCAN", "program": "our DFT code", "energy_above_hull_meV_per_atom": 47, "magnetic_order": "ferromagnetic"}, "notes_on_the_results": {"notes": ["Within 1.5 eV of the Fermi level the density of states, per eV and atom and averaged over about 0.1 eV, is highest (1.01) at the upper end of that range. Within 1.5 eV of the Fermi level it is lowest (0.27) at −0.25 eV.", "The remaining notes are on the crystal's structure and ground state.", "The crystal's relaxation moved far from the starting structure.", "The crystal's relaxation began in space group Pm with 8 atoms in the primitive cell, and ended within 0.03 Å of the higher symmetry of space group P2/m."]}, "run_times": {"this_property": ["Our DFT code, r²SCAN single point with density of states (8 atoms, 378 k-points, 2,040-point k-mesh for the density of states, spin-polarised): 2.2 min on 16 vCPUs (AMD EPYC)."]}}